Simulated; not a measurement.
{"formula": "ScIn2CrS6", "space_group": "R3", "property": "band gap and magnetic moments under pressure", "method": {"name": "r²SCAN, from cells of slightly less and more volume with the shape and atoms relaxed, at 0 K", "program": "dft", "known_error": "In our tests of r²SCAN on nine mostly stiff crystals without moments, the gap's dE/d ln V was on average 1.0 eV from the measured one and its dE/dP 7 meV per GPa, though a soft crystal's error per GPa can be many times that, and those tests say nothing of a magnet's slopes."}, "notes": ["The remaining notes are on the crystal's structure and ground state.", "r²SCAN can choose the wrong magnetic order, or give one to a crystal that really has none."], "caution": "Some of these results are doubtful; see the notes after them.", "structure": {"cell": {"a": 6.423, "c": 17.28}, "sites": [["Sc", "3a", 0, 0, 0], ["In", "3a", 0, 0, 0.2007], ["In", "3a", 0, 0, 0.7067], ["Cr", "3a", 0, 0, 0.5037], ["S", "9b", 0.0037, 0.6345, 0.7622], ["S", "9b", 0.0156, 0.3033, 0.5916]], "relaxed_in": "r²SCAN", "starting_structure": "a calculated one from the Alexandria database"}, "values": {"gap_slope_with_pressure_meV_per_GPa": 11.2, "gap_slope_with_log_volume_eV": -0.98, "least_direct_gap_slope_with_log_volume_eV": null, "log_moment_slope_with_log_volume": 0.41, "hydrostatic_bulk_modulus_GPa": 87.3}, "ground_state": {"method": "r²SCAN", "program": "dft", "energy_above_hull_meV_per_atom": 54, "band_gap_eV": 1.76, "magnetic_order": "antiferromagnetic"}, "notes_on_the_results": {"notes": ["With 2% less and more volume (steps of 0.02 in ln V), and the shape and atoms relaxed, in the same magnetic order, the pressure changes by +1.82 and −1.67 GPa, which is a bulk modulus of 87.3 GPa. Each 1% of volume changes a by 0.30% and c by 0.40%.", "The r²SCAN gap changes by +17 meV when squeezed and by −23 meV when stretched, so dE/d ln V is −0.98 eV and dE/dP is 11.2 meV per GPa.", "The least direct gap changes by +18 meV when squeezed and by −35 meV when stretched. Those make no single slope. The squeezed side alone gives a dE/d ln V of −0.90 eV and the stretched side −1.76, and neither counts as a result.", "The integral of the spin density's size, which is 0.36 μB per atom, changes by −0.80% when squeezed and by +0.84% when stretched, so d ln m/d ln V is 0.41.", "A slope of under 1 eV in the volume is within the method's error, so even its sign is unsure.", "The remaining notes are on the crystal's structure and ground state.", "Without a U, the gap in r²SCAN of a compound with moments on an open d shell can be several times too narrow."]}, "run_times": {"this_property": ["r²SCAN relaxation in a fixed cell, 9 runs (20 atoms, 96 k-points, spin-polarised): from 42 s (3 steps) to 2.9 min (5 steps) on 16 vCPUs (Intel Xeon), summing to 11 min.", "r²SCAN single point with band energies, 3 runs (20 atoms, 96 k-points, spin-polarised): from 55 s (bands at 69 k-points) to 64 s (bands at 78 k-points) on 16 vCPUs (Intel Xeon), summing to 2.9 min.", "Together these used 3.8 vCPU-hours."]}}